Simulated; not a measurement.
{"formula": "Rb6CdO4", "space_group": "P6_3mc", "property": "Bader charges", "method": {"name": "r²SCAN, with Bader's analysis of the density", "program": "our DFT code", "known_error": "In our tests on over 100 crystals, our DFT code's and VASP's mean charges of an element differed by 0.01 e in the median, and by about 0.3 e at most, in perchlorates, where our DFT code's match a calculation with all the electrons."}, "notes": ["A Bader charge is not an oxidation state: in a salt it's usually smaller, and in an alloy it also counts how the atoms share the space.", "Our own script averages the atoms' charges, and gives any maximum of the density on a bond between two like atoms of a non-metal or metalloid to those atoms.", "The remaining notes are on the crystal's structure and ground state.", "The gap of an oxide of Zn, Cd, In or tetravalent Sn in r²SCAN is often half the real one."], "values": {"mean_charges_e": {"Rb": 0.78, "Cd": 1.01, "O": -1.42}, "mean_basin_volumes_Å3": {"Rb": 25.3, "Cd": 16.9, "O": 19.1}}, "structure": {"cell": {"a": 9.082, "c": 6.921}, "sites": [["Rb", "6c", 0.1435, 0.8565, 0], ["Rb", "6c", 0.4625, 0.5375, 0.3312], ["Cd", "2b", "1/3", "2/3", 0.7235], ["O", "2b", "1/3", "2/3", 0.0437], ["O", "6c", 0.1968, 0.8032, 0.6169]], "relaxed_in": "r²SCAN", "starting_structure": "a calculated one from the Materials Project"}, "ground_state": {"method": "r²SCAN", "program": "our DFT code", "energy_above_hull_meV_per_atom": 0, "magnetic_order": "none"}, "run_times": {"this_property": ["Our DFT code, r²SCAN single point with Bader charges (22 atoms, 96 k-points): 22 s on 4 vCPUs (AMD EPYC)."]}}